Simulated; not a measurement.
{"formula": "Rb2CdCl4", "space_group": "I4/mmm", "property": "point defect", "of": {"defect": "Cl vacancy", "site": ["Cl", "4e", 0, 0, 0.1613]}, "method": {"name": "DD-RSH-CAM supercell at one k-point, with the atoms held where r²SCAN+rVV10 left them after a search in PBEsol, and corrected for its size", "program": "VASP 6.6.1, with our DFT code for the band gap and the permittivities, and pydefect 0.10.1 for the correction", "known_error": "Seven anion vacancies' levels were 0.2 eV from measured ones on average."}, "notes": ["Charges from +1 to −1 were calculated, in a supercell of 56 atoms whose images lie 10.3 Å apart. There, at one mean-value k-point, away from Γ, VASP relaxed seven defect structures with PBEsol, and then, with r²SCAN+rVV10, the best at each charge that the defect held. A relaxation stops, often at its first step in the second functional, once it is predicted to gain under 4 meV more in the first or 8 meV in the second, and that gain is counted. One that runs out of steps may have up to 50 meV left. The size correction (after Kumagai and Oba) uses a static permittivity of 5.1 to 11.2 by axis. Of two sites it is on the one that is lowest at a charge of +1, by 0.15 eV in PBEsol. Its other charges were started only there, and on another site its levels may differ.", "VASP then ran DD-RSH-CAM on four of the defect's structures and on the perfect cell, with the atoms held. Those are the states that were stable in r²SCAN or might become so, and the hybrid hasn't tested any other charge. The valence-band top is the perfect cell's highest level, moved by r²SCAN's step from its k-point to the true top, and the gap of 7.0 eV is DD-RSH-CAM's by our DFT code. DD-RSH-CAM's share of exact exchange falls from 100% at short range to 37% at long range, which is the inverse of the crystal's electronic permittivity, and is half way between at 0.4 Å.", "The remaining notes are on the crystal's structure and ground state.", "The gap of a halide in r²SCAN+rVV10 is typically 25 to 35% too narrow, by our tests."], "caution": "Some of these results are doubtful; see the notes after them.", "structure": {"cell": {"a": 5.17, "c": 16.116}, "sites": [["Rb", "4e", 0, 0, 0.3605], ["Cd", "2a", 0, 0, 0], ["Cl", "4c", 0, 0.5, 0], ["Cl", "4e", 0, 0, 0.1613]], "relaxed_in": "r²SCAN+rVV10", "starting_structure": "a calculated one from the Materials Project"}, "values": {"host_band_gap_eV": 6.98, "stable_charges": [1, -1], "transition_levels": [{"charges": "+1/-1", "above_valence_band_eV": 5.29, "below_conduction_band_eV": 1.69}]}, "ground_state": {"method": "r²SCAN+rVV10", "program": "our DFT code", "energy_above_hull_meV_per_atom": 16, "magnetic_order": "none"}, "notes_on_the_results": {"notes": ["As the Fermi level rises through the gap, the defect's charge goes from +1 to −1. (+1/−1) lies 5.29 eV above the valence-band top and 1.69 eV below the conduction-band bottom. It takes more than one electron at once (negative U), and there the charge 0 lies 0.53 eV higher.", "Counting from the valence-band top, the study from r²SCAN+rVV10's energies, in HSE06's gap of 4.6 eV, has (+1/0) at 3.58 eV; (0/−1) at 3.69 eV. That puts (+1/0) 1.00 eV and (0/−1) 0.89 eV below HSE06's conduction-band bottom. That study's energy at a charge of 0 isn't plain r²SCAN's, whose self-interaction tends to spread a carrier. The trapped electron's energy is taken from its orbital, as calculated in the same structure without that carrier. Not all of that study's levels are settled.", "At a charge of +1, its nearest Cd (at first 2.60 Å away) moves about 0.35 Å outwards. At a charge of −1, one Cd atom nearby moves 2.0 Å, into the empty site, and then has 4 Cl at 3.11 to 3.23 Å and 2 Rb at 3.73 to 3.77 Å.", "With self-interaction taken out, the study in r²SCAN traps an electron 1.00 eV from the conduction-band bottom, at a charge of 0. Methods can differ by half an eV or more on such a carrier, even on one structure.", "At a charge of −1 it has in effect become Cd on Cl's site beside a vacancy of Cd. No barrier to that change was calculated, so a plain vacancy may persist, with other levels. Only the nearest neighbours are listed, so longer bonds may be left out.", "The remaining notes are on the crystal's structure and ground state.", "Learned potentials relaxed some other structures of this formula and put them higher, and DFT didn't calculate them, so one may still be lower."]}, "run_times": {"this_property": ["Our DFT code, r²SCAN DFPT permittivity and Born charges with their ground state (7 atoms, 75 k-points, further k-points of its own for the field's response): 25 s on 4 vCPUs (AMD EPYC).", "Our DFT code, RPA@r²SCAN dielectric matrix at one q-point with its ground state (7 atoms, 9 k-points, 899 empty bands, 150 eV screening cutoff): 28 s on 16 vCPUs (Intel Xeon).", "Our DFT code, DD-RSH-CAM single point (7 atoms, 32 k-points): 12 s on 16 vCPUs (AMD EPYC).", "Our DFT code, DD-RSH-CAM's screened stand-in single point with band energies (7 atoms, 32 k-points, bands at 2 k-points): 20 s on 16 vCPUs (AMD EPYC).", "Our DFT code, r²SCAN single point, 2 runs (7 atoms): 6 s (75 k-points) and 11 s (200 k-points) on 4 vCPUs (AMD EPYC).", "Our DFT code, r²SCAN single point with band energies, 2 runs (7 atoms, 75 k-points): 8 s (bands at 14 k-points) and 11 s (bands at 50 k-points) on 4 vCPUs (AMD EPYC).", "Our DFT code, HSE06 single point with band energies (7 atoms, 32 k-points, bands at 2 k-points): 21 s on 16 vCPUs (AMD EPYC).", "Our DFT code, r²SCAN single point with band energies (7 atoms, 147 k-points, bands at 4 k-points): 11 s on 4 vCPUs (AMD EPYC).", "Our DFT code, r²SCAN DFPT Γ-point phonons, permittivity and Born charges with their ground state (7 atoms, 75 k-points, further k-points of its own for the field's response): 26 s on 16 vCPUs (AMD EPYC).", "pydefect, finite-size charge corrections, 11 runs: 2 to 4 s each on 4 vCPUs, summing to 32 s.", "Its runs, timed or not, include those on the perfect crystal, and the semilocal search for the defect's structures."]}}